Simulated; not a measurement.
{"material": "amorphous SiO₂/largely crystalline HfO₂ with an oxide layer of 75% W and 25% Lu", "family": "dipole layers between amorphous silica and largely crystalline hafnia", "design": {"dopant": "Lu", "codopant": "W", "share": 75}, "added_cations_1e14_per_cm2": {"Lu": 1.81, "W": 5.44}, "method": "Learned potentials made this structure. NEP89 quenched the two films, and PET-MAD relaxed them, and then, with every mass set to 25 u, melted the middle of the stack at 5000 K, held it at 3200 K for 4.5 ps, cooled it to 1400 K in 9 ps and then to 100 K, and relaxed it. r²SCAN at 500 eV (PAW, Γ point, dipole correction) then relaxed it for up to 12 steps, towards 0.12 eV/Å. Atoms tagged 0 stayed where the potentials put them, and those tagged 2 moved as one body. The undoped stacks' and crystalline oxides' values were calculated beforehand in the DFT code, with the same PAW files. A threshold shift is the vacuum step of a blank, which is the same stack with a layer of HfO₂, less this stack's.", "check_against_measurements": "This method missed its check: for six elements, differences between mean shifts were 0.32 V off, where 0.25 was allowed and predicting no change gives 0.44. That supports a large change's direction, and not its size. The other quantities are unchecked. No measured shift was compared for Lu. No measured shift was compared for W.", "limits": "There is no silicon channel, gate metal or fixed charge, and the layer was put at the interface by hand. The potentials have no explicit long-range electrostatics. PET-MAD's energies favour large dipoles more than r²SCAN's do, so it probably exaggerates differences between layers. The slab's free faces can set its gap. The melt's height is fixed by an assumed volume for each oxide, which the added thickness mostly repeats.", "note": "This is one small glass. Its step scatters from glass to glass by 0.6 to 1.2 V, depending on the layer, so only the mean of many is a prediction. A state's shares are as the DFT code divides it among the atoms, and another division would give other shares.", "zero_of_the_shifts": "The blank only adds HfO₂ to HfO₂, which should shift nothing, yet its vacuum step lies 0.26 ± 0.05 V from that of the stack with no layer, for an unknown cause. So the zero of these shifts is unsure by about that much, and those from the blank were mostly more negative than the measured ones. This layer's mean shift is negative from the blank and positive from the stack with no layer, so the calculation doesn't show which way it moves a threshold.", "threshold_shift_of_all_cells_V": {"mean": -0.038, "standard_error": 0.074, "cells": 126, "mean_from_the_stack_with_no_layer": 0.243}, "r2SCAN": {"vacuum_step_hafnia_less_silica_eV": -1.2, "slab_gap_eV": 3.643, "highest_filled_state_shares": {"O": 0.96, "Si": 0.0, "Hf": 0.03, "W": 0.01, "Lu": 0.0}, "lowest_empty_state_shares": {"O": 0.39, "Si": 0.0, "Hf": 0.04, "W": 0.55, "Lu": 0.02}, "threshold_shift_V": -0.641, "largest_force_left_eV_per_angstrom": 0.073, "dopants": {"Lu": {"effective_coordination_number": 6.14, "oxygen_bond_angstrom": 2.222, "share_of_its_oxygens_on_Si": 0.0, "share_of_its_oxygens_on_Hf": 0.46}, "W": {"effective_coordination_number": 3.97, "oxygen_bond_angstrom": 1.805, "share_of_its_oxygens_on_Si": 0.15, "share_of_its_oxygens_on_Hf": 0.42}}, "Si_O_Si_bridges": 46, "oxygens_on_one_Si": 4, "O_O_bonds": 0}, "structure_from_the_learned_potentials": {"cell_angstrom": [10.5, 10.5, 31.0], "elements": "O Si O Si O O Si Si O Si O Si O O O O Si O O O O Si Si O O O Si O O O O O Si O O O O Si O O O O Si O O Si Si Si O O O Si O O Si O O O O O O Si Si O O O O O Si Si Si Si O Hf O O Hf O O O Hf Hf O O O Hf O Hf O Hf O O Hf O O O O Hf O O O O O Hf Hf O O Hf Hf O O Hf Hf O Hf O O Hf O O O O O O O O Hf O Hf O Hf O O O O O O Hf O O O Hf Hf Hf W O W O Lu O O O O Lu O O O O O O O W O W W O W O O O O O O", "tags": "00111000011111000101011110011001010101110110101111110011011000000000001111222222211212111121222212111111212122222222212111122221112212121111211111111111111111111111111111111", "positions_angstrom": [[10.264, 2.8, 5.749], [2.263, 7.018, 7.293], [4.203, 5.615, 12.822], [8.1, 0.809, 13.701], [4.239, 7.416, 10.989], [3.798, 2.827, 8.538], [10.419, 5.594, 7.789], [8.931, 3.667, 6.258], [3.517, 6.931, 6.29], [5.024, 6.952, 12.369], [5.834, 2.006, 10.109], [4.22, 2.426, 10.041], [8.151, 4.34, 11.958], [5.863, 10.0, 11.319], [2.628, 7.058, 8.874], [5.298, 7.05, 8.114], [6.586, 6.3, 8.706], [9.592, 0.245, 13.37], [7.691, 7.498, 8.771], [8.833, 6.578, 10.922], [1.378, 5.684, 7.11], [0.3, 1.03, 12.602], [5.528, 9.827, 12.923], [8.982, 2.511, 10.187], [0.585, 0.308, 11.2], [4.754, 1.205, 6.597], [3.985, 2.627, 6.934], [6.893, 10.227, 13.733], [1.722, 1.139, 13.35], [5.816, 10.239, 8.567], [1.142, 0.468, 6.379], [5.058, 8.311, 13.262], [9.658, 3.0, 8.819], [3.539, 2.271, 14.799], [2.437, 2.69, 6.385], [2.125, 4.056, 13.185], [10.167, 6.987, 8.565], [7.546, 5.716, 11.387], [3.711, 3.51, 11.128], [4.29, 0.269, 13.373], [7.506, 3.908, 5.471], [1.689, 8.394, 10.875], [5.412, 0.391, 10.044], [3.308, 9.922, 7.689], [10.235, 2.568, 12.426], [5.055, 7.336, 6.527], [0.644, 9.501, 10.269], [9.072, 7.522, 9.628], [6.526, 5.531, 10.127], [7.734, 1.863, 12.517], [9.618, 8.922, 10.189], [3.08, 4.714, 12.046], [1.452, 8.335, 6.785], [1.031, 9.946, 8.786], [2.7, 7.182, 10.466], [3.804, 0.824, 10.228], [5.306, 8.948, 6.303], [2.24, 5.752, 11.118], [6.598, 6.531, 12.402], [5.923, 6.235, 5.661], [10.247, 4.506, 8.971], [1.723, 9.815, 7.364], [6.281, 4.722, 6.233], [6.855, 5.044, 7.722], [4.933, 3.802, 6.305], [8.547, 2.899, 7.64], [9.44, 5.187, 6.568], [0.447, 2.175, 8.234], [0.943, 2.064, 6.664], [4.836, 10.209, 7.262], [3.035, 0.801, 14.24], [8.76, 2.865, 11.754], [2.487, 5.205, 19.853], [1.624, 1.296, 17.817], [0.639, 6.313, 25.465], [0.633, 8.755, 25.527], [9.388, 2.367, 25.104], [2.384, 6.362, 23.506], [4.134, 6.312, 25.464], [2.385, 1.115, 23.522], [2.384, 7.608, 25.096], [4.155, 3.954, 19.955], [4.473, 3.864, 17.896], [9.385, 9.087, 23.714], [5.796, 2.408, 19.674], [5.887, 2.367, 25.104], [4.11, 0.045, 21.909], [5.872, 1.132, 21.407], [0.763, 7.753, 21.663], [2.387, 6.565, 21.394], [5.882, 6.366, 23.506], [7.731, 3.211, 17.926], [0.638, 4.95, 23.988], [2.385, 3.833, 23.707], [7.636, 8.755, 25.529], [0.636, 3.512, 25.523], [9.431, 10.431, 19.942], [9.385, 7.611, 25.097], [3.923, 2.521, 21.3], [2.272, 7.883, 19.518], [7.66, 7.778, 21.466], [5.851, 5.044, 19.972], [0.745, 2.428, 21.545], [9.355, 6.598, 21.391], [4.135, 10.201, 24.005], [0.659, 10.394, 21.879], [9.388, 6.363, 23.51], [0.624, 3.945, 20.05], [7.637, 10.203, 24.007], [5.887, 3.837, 23.709], [7.637, 1.07, 25.482], [2.386, 2.365, 25.105], [0.635, 10.202, 24.005], [9.389, 3.833, 23.705], [7.639, 4.949, 23.986], [0.639, 1.068, 25.481], [4.134, 8.753, 25.525], [9.368, 1.378, 21.411], [4.137, 1.067, 25.48], [5.413, 4.341, 15.309], [4.139, 5.216, 21.853], [0.216, 5.236, 18.504], [9.391, 2.937, 19.966], [5.887, 9.091, 23.717], [7.639, 3.512, 25.519], [5.886, 1.119, 23.522], [5.885, 7.609, 25.096], [9.698, 7.881, 19.82], [7.77, 9.129, 19.911], [4.257, 9.385, 18.083], [4.135, 4.949, 23.988], [2.384, 9.088, 23.714], [7.665, 5.19, 21.859], [9.386, 1.114, 23.524], [8.576, 5.64, 19.623], [7.634, 6.314, 25.46], [0.971, 9.829, 17.56], [2.402, 1.222, 21.438], [0.525, 5.211, 21.702], [0.28, 4.812, 15.213], [4.135, 3.51, 25.521], [7.507, 3.786, 20.006], [0.689, 9.227, 20.186], [5.967, 6.488, 21.384], [8.232, 1.761, 17.015], [6.089, 10.29, 19.919], [4.602, 3.164, 16.223], [8.443, 5.716, 16.771], [5.308, 0.788, 18.181], [1.969, 2.832, 19.099], [9.904, 1.619, 17.516], [2.012, 0.28, 19.672], [2.473, 7.446, 16.009], [1.985, 6.026, 17.607], [0.242, 7.381, 17.193], [2.534, 10.175, 15.316], [7.498, 0.341, 17.781], [1.139, 2.25, 15.862], [5.996, 7.726, 19.603], [8.258, 1.573, 15.15], [4.085, 6.584, 18.096], [1.58, 3.74, 14.962], [7.673, 10.467, 21.87], [9.191, 6.624, 17.989], [4.225, 7.975, 19.136], [8.04, 8.055, 18.088], [1.357, 8.83, 16.02], [3.478, 1.485, 17.306], [2.759, 4.469, 16.121], [5.943, 1.943, 16.437], [4.135, 7.636, 21.122], [7.543, 2.453, 21.54], [0.168, 8.719, 14.806]]}, "structure_after_r2SCAN": {"cell_angstrom": [10.5, 10.5, 31.0], "elements": "O Si O Si O O Si Si O Si O Si O O O O Si O O O O Si Si O O O Si O O O O O Si O O O O Si O O O O Si O O Si Si Si O O O Si O O Si O O O O O O Si Si O O O O O Si Si Si Si O Hf O O Hf O O O Hf Hf O O O Hf O Hf O Hf O O Hf O O O O Hf O O O O O Hf Hf O O Hf Hf O O Hf Hf O Hf O O Hf O O O O O O O O Hf O Hf O Hf O O O O O O Hf O O O Hf Hf Hf W O W O Lu O O O O Lu O O O O O O O W O W W O W O O O O O O", "tags": "00111000011111000101011110011001010101110110101111110011011000000000001111222222211212111121222212111111212122222222212111122221112212121111211111111111111111111111111111111", "positions_angstrom": [[10.264, 2.8, 5.749], [2.263, 7.018, 7.293], [4.212, 5.62, 12.808], [8.085, 0.81, 13.662], [4.235, 7.423, 10.985], [3.798, 2.827, 8.538], [10.419, 5.594, 7.789], [8.931, 3.667, 6.258], [3.517, 6.931, 6.29], [5.027, 6.955, 12.362], [5.862, 2.008, 10.082], [4.25, 2.431, 10.034], [8.146, 4.336, 11.949], [5.905, 9.994, 11.298], [2.628, 7.058, 8.874], [5.298, 7.05, 8.114], [6.586, 6.3, 8.706], [9.552, 0.188, 13.305], [7.691, 7.498, 8.771], [8.838, 6.57, 10.911], [1.378, 5.684, 7.11], [0.263, 0.993, 12.569], [5.52, 9.829, 12.888], [8.97, 2.503, 10.172], [0.642, 0.273, 11.2], [4.754, 1.205, 6.597], [3.985, 2.627, 6.934], [6.846, 10.266, 13.75], [1.656, 1.201, 13.383], [5.816, 10.239, 8.567], [1.142, 0.468, 6.379], [5.063, 8.317, 13.251], [9.658, 3.0, 8.819], [3.531, 2.176, 14.753], [2.437, 2.69, 6.385], [2.159, 4.008, 13.158], [10.167, 6.987, 8.565], [7.55, 5.719, 11.386], [3.765, 3.519, 11.117], [4.238, 0.254, 13.241], [7.506, 3.908, 5.471], [1.673, 8.357, 10.874], [5.433, 0.397, 10.039], [3.308, 9.922, 7.689], [10.21, 2.526, 12.388], [5.055, 7.336, 6.527], [0.649, 9.472, 10.26], [9.072, 7.522, 9.626], [6.529, 5.533, 10.124], [7.711, 1.85, 12.475], [9.614, 8.927, 10.18], [3.1, 4.698, 12.047], [1.452, 8.335, 6.785], [1.031, 9.946, 8.786], [2.701, 7.159, 10.467], [3.832, 0.83, 10.229], [5.306, 8.948, 6.303], [2.253, 5.728, 11.109], [6.604, 6.547, 12.387], [5.923, 6.235, 5.661], [10.247, 4.506, 8.971], [1.723, 9.815, 7.364], [6.281, 4.722, 6.233], [6.855, 5.044, 7.722], [4.933, 3.802, 6.305], [8.547, 2.899, 7.64], [9.44, 5.187, 6.568], [0.447, 2.175, 8.234], [0.943, 2.064, 6.664], [4.836, 10.209, 7.262], [3.014, 0.723, 14.183], [8.738, 2.861, 11.734], [2.506, 5.047, 19.762], [1.703, 1.125, 17.783], [0.659, 6.083, 25.359], [0.654, 8.525, 25.421], [9.408, 2.137, 24.998], [2.405, 6.132, 23.4], [4.154, 6.082, 25.358], [2.406, 0.885, 23.416], [2.405, 7.378, 24.99], [4.165, 3.768, 19.902], [4.246, 3.871, 17.815], [9.405, 8.857, 23.608], [5.768, 2.292, 19.517], [5.908, 2.137, 24.998], [4.125, -0.175, 21.779], [5.836, 0.967, 21.289], [0.789, 7.545, 21.589], [2.416, 6.376, 21.311], [5.902, 6.136, 23.4], [7.78, 3.208, 17.854], [0.658, 4.72, 23.882], [2.406, 3.603, 23.601], [7.656, 8.525, 25.423], [0.656, 3.282, 25.417], [9.468, 10.285, 19.856], [9.406, 7.381, 24.991], [4.011, 2.308, 21.271], [2.319, 7.723, 19.454], [7.691, 7.561, 21.445], [5.852, 4.899, 19.871], [0.738, 2.234, 21.494], [9.379, 6.397, 21.304], [4.156, 9.972, 23.899], [0.701, 10.194, 21.792], [9.408, 6.133, 23.404], [0.657, 3.763, 19.967], [7.657, 9.973, 23.901], [5.907, 3.608, 23.603], [7.657, 0.84, 25.376], [2.406, 2.135, 24.999], [0.656, 9.972, 23.899], [9.41, 3.603, 23.599], [7.659, 4.719, 23.88], [0.659, 0.838, 25.375], [4.154, 8.523, 25.419], [9.37, 1.213, 21.324], [4.157, 0.837, 25.374], [5.148, 4.432, 15.264], [4.15, 4.997, 21.753], [0.257, 5.052, 18.422], [9.394, 2.818, 19.942], [5.907, 8.861, 23.611], [7.66, 3.282, 25.413], [5.906, 0.889, 23.416], [5.905, 7.379, 24.99], [9.692, 7.736, 19.786], [7.806, 8.964, 19.933], [4.3, 9.311, 18.05], [4.156, 4.719, 23.882], [2.405, 8.858, 23.608], [7.688, 4.97, 21.745], [9.407, 0.884, 23.418], [8.585, 5.504, 19.513], [7.654, 6.085, 25.354], [0.999, 9.739, 17.396], [2.414, 1.068, 21.321], [0.551, 5.005, 21.603], [-0.084, 4.139, 14.88], [4.155, 3.28, 25.415], [7.509, 3.644, 19.935], [0.711, 9.041, 20.132], [5.987, 6.314, 21.297], [8.367, 1.803, 16.935], [6.2, 10.212, 19.758], [4.513, 3.146, 16.169], [8.536, 5.64, 16.622], [5.435, 0.682, 18.004], [2.086, 2.573, 19.224], [9.997, 1.646, 17.555], [2.048, 0.041, 19.596], [2.52, 7.305, 15.943], [2.059, 5.901, 17.594], [0.311, 7.273, 17.171], [2.568, 10.009, 15.165], [7.605, 0.354, 17.572], [1.22, 1.945, 15.861], [6.029, 7.636, 19.592], [8.337, 1.614, 15.072], [4.172, 6.535, 18.019], [1.452, 3.415, 14.826], [7.698, 10.233, 21.767], [9.221, 6.499, 17.908], [4.259, 7.891, 19.094], [8.084, 7.92, 18.012], [1.388, 8.673, 15.911], [3.549, 1.378, 17.268], [2.425, 4.362, 16.008], [5.955, 2.077, 16.352], [4.161, 7.436, 21.072], [7.517, 2.238, 21.425], [0.215, 8.521, 14.686]]}, "run_times": ["melt and quench of 2 cells with the learned potential PET-MAD, 64 runs (173 atoms): 2,756 to 6,761 s each on 4 vCPUs (AMD EPYC, Intel Xeon).", "r²SCAN relaxation, 127 runs (173 atoms): 136 to 1,190 s each on 16 vCPUs (AMD EPYC, Intel Xeon).", "HSE06 single point, 4 runs (173 atoms): 491 to 932 s each on 16 vCPUs (AMD EPYC, Intel Xeon)."]}